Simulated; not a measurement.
{"formula": "PdSO3", "space_group": "P2_1/m", "property": "band gap", "method": {"name": "HSE06, without phonons or spin–orbit coupling, but for the values that name the coupling", "program": "dft", "known_error": "We have no test on such crystals, and in our tests on nine compounds of Pd, Pt or Ir without moments, none an oxide, fluoride or chloride, HSE06 missed the measured gap by 0.3 eV on average, either way."}, "notes": ["If this gap lies between the filled and the empty d levels of Pd, excitations within that shell can absorb light far below it.", "HSE06's band edges were sought on its k-mesh, at points where the ground state's bands lie at or near their edges, and where its own levels pointed to a narrower gap. So a place that symmetry doesn't fix is usually taken from those bands, and is only rough.", "Coordinates of k are in the reciprocal axes of the conventional cell."], "caution": "The crystal's structure or ground state is in some doubt; see the notes after the results.", "values": {"band_gap_eV": 3.29, "gap_type": "indirect", "valence_top_at": "zone-boundary point k = (0.5, 0, 0)", "conduction_bottom_at": "Γ", "least_direct_gap_eV": 3.51, "least_direct_gap_at": "near k = (0.15, 0, −0.45)", "band_gap_with_spin_orbit_eV": 3.24}, "structure": {"cell": {"a": 4.043, "b": 6.755, "c": 5.089, "beta": 96.42}, "sites": [["Pd", "2a", 0, 0, 0], ["S", "2e", 0.4714, 0.25, 0.6642], ["O", "2e", 0.7253, 0.25, 0.9421], ["O", "4f", 0.27, 0.066, 0.7004]], "relaxed_in": "r²SCAN+rVV10", "starting_structure": "a calculated one from the Alexandria database"}, "ground_state": {"method": "r²SCAN+rVV10", "program": "dft", "energy_above_hull_meV_per_atom": 132, "band_gap_eV": 1.72, "magnetic_order": "none"}, "notes_on_the_results": {"notes": ["The gap with spin–orbit coupling is HSE06's, less the 0.05 eV that the coupling takes from the gap in r²SCAN on this structure.", "The remaining notes are on the crystal's structure and ground state.", "Another structure of this formula, one from Alexandria in space group P2_1/m too but with its atoms arranged differently, lies 79 meV per atom below the crystal."]}, "run_times": {"this_property": ["HSE06 single point with band energies (10 atoms, 72 k-points, bands at 8 k-points): 11 s on 16 vCPUs (AMD EPYC).", "r²SCAN single point, 2 runs (10 atoms): 13 s (72 k-points) and 16 s (270 k-points) on 4 vCPUs.", "r²SCAN single point with band energies, 3 runs (10 atoms, 72 k-points): from 11 s (bands at 9 k-points) to 24 s (bands at 29 k-points) on 4 vCPUs (Intel Xeon), summing to 55 s.", "r²SCAN+SOC single point with band energies (10 atoms, 72 k-points, with a search for the band edges over many further k-points): 8 s on 16 vCPUs (AMD EPYC).", "Together these used 11 vCPU-minutes.", "Of these, the runs added for a study of the band edges with spin–orbit coupling (methods run: r²SCAN, r²SCAN+SOC) used 7.7 vCPU-minutes.", "A calculation may also rest on runs that weren't added for it."]}}